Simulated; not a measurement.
{"formula": "LaU2O7", "space_group": "P2_1/m", "property": "effective masses", "method": {"name": "r²SCAN+U without spin–orbit coupling or phonons, as the bare bands' conductivity masses, averaged over each edge's carriers at 300 K", "program": "The DFT code and BoltzTraP2 26.3.1"}, "notes": ["A carrier's mass is the harmonic mean over directions.", "The distance to the next band is the least at one k-point, among the states within 0.1 eV of the edge.", "A density-of-states mass is that of one band with both spins which would hold as many carriers.", "The moments are held in their order, which a real crystal may have lost at 300 K. Another order, even of nearly the same energy, can halve or double a heavy mass.", "Values are capped at 50 mₑ. A heavier mass is only rough, and the interpolation's noise can make it far too light.", "These masses can depend strongly on the U, and with the same U two codes differed by a quarter in one of our tests. Real carriers in such a crystal may hop as small polarons, which are left out.", "In reality an actinide's 5f bands are much changed by spin–orbit coupling and by correlation, which are left out, so the figures for any edge that is made of them are only a rough guide.", "Coordinates of k are in the reciprocal axes of the conventional cell.", "The remaining notes are on the crystal's structure and ground state.", "The ground state's moments on uranium are the spins alone, without the orbital moments that spin–orbit coupling brings. The real moments on uranium, and their order, may be quite different, or they may vanish.", "In our tests on UO₂, CeO₂ and CeF₃, the gap in r²SCAN+U was about 1 to 3 eV too narrow (against the measured gaps in Chen and Kaltsoyannis, J. Phys. Chem. C 126, 11426, 2022; Lukens et al., Chemical Science, 2023; and Itoh et al., Journal of Luminescence, 2009).", "With spin–orbit coupling a gap in r²SCAN+U is usually too narrow, so it needn't be nearer the real one than the gap without.", "r²SCAN+U can choose the wrong magnetic order, or give one to a crystal that really has none.", "With a U, an order of the f orbitals can distort a crystal far more than it really does."], "caution": "Some of these results are doubtful; see the notes after them.", "structure": {"cell": {"a": 6.836, "b": 3.816, "c": 10.65, "beta": 101.46}, "sites": [["La", "2e", 0.2486, 0.25, 0.0002], ["U", "2e", 0.6788, 0.25, 0.3015], ["U", "2e", 0.8196, 0.25, 0.6968], ["O", "2e", 0.0204, 0.25, 0.3334], ["O", "2e", 0.1837, 0.25, 0.7613], ["O", "2e", 0.334, 0.25, 0.2451], ["O", "2e", 0.4641, 0.25, 0.6553], ["O", "2e", 0.6089, 0.25, 0.0982], ["O", "2e", 0.7549, 0.25, 0.4938], ["O", "2e", 0.8881, 0.25, 0.9039]], "relaxed_in": "r²SCAN+U (U = 1 eV on uranium)", "starting_structure": "a calculated one from the Alexandria database"}, "values": {"electron_mass_mₑ": 5.1, "electron_masses_by_direction_mₑ": {"along b": 2.6, "along a": 4.8, "normal to the ab plane": "over 50"}, "electron_density_of_states_mass_mₑ": 6.4, "effective_density_of_conduction_states_at_300_K_per_cm3": 4.1e+20, "conduction_bottom_at": "zone-boundary point k = (0.5, 0.5, −0.5)", "distance_to_the_next_conduction_band_of_its_spin_eV": 0.0, "distance_to_the_conduction_bottom_of_the_other_spin_eV": 0.07, "hole_mass_mₑ": 3.7, "hole_masses_by_direction_mₑ": {"along a": 1.9, "along b": 3.8, "normal to the ab plane": "over 50"}, "hole_density_of_states_mass_mₑ": 2.6, "effective_density_of_valence_states_at_300_K_per_cm3": 1.1e+20, "valence_top_at": "Γ", "distance_to_the_next_valence_band_of_its_spin_eV": 0.03, "distance_to_the_valence_top_of_the_other_spin_eV": 1.3}, "ground_state": {"method": "r²SCAN+U", "program": "dft", "energy_above_hull_meV_per_atom": 49, "magnetic_order": "ferromagnetic"}, "notes_on_the_results": {"notes": ["Electrons, whose edge lies at the zone-boundary point k = (0.5, 0.5, −0.5): 2.61 mₑ along b, 4.81 along a and 870 normal to the ab plane, with a harmonic mean of 5.07. Their density-of-states mass, that of one band with both spins which would hold as many carriers as all their valleys do, is 6.39 mₑ. Two bands of one spin meet at the edge, to within 5 meV. The other spin's edge lies about 0.07 eV higher.", "Holes, whose edge lies at Γ: 1.90 mₑ along a, 3.81 along b and 60 normal to the ab plane, with a harmonic mean of 3.72. Their density-of-states mass, that of one band with both spins which would hold as many carriers as all their valleys do, is 2.64 mₑ. At the edge's own wavevector, the next band of its spin lies 0.09 eV lower. Among the states within 0.1 eV of the edge, that vertical distance falls to about 0.03 eV. The other spin's edge lies about 1.30 eV lower.", "The gap of these bands, 0.88 eV, is well under HSE06's, 2.04, so their edges may be other states than the real ones, or have other shapes.", "The remaining notes are on the crystal's structure and ground state.", "The crystal's relaxation began in space group R-3m with 10 atoms in the primitive cell, and didn't keep that symmetry."], "on_the_method": {"known_error": "We have no test on magnets or on bands as narrow as its electrons' and holes', whose masses depend strongly on the functional and the U, and whose real carriers often hop as small polarons."}}, "run_times": {"this_property": ["r²SCAN+U single point with band energies, 6 runs (20 atoms, 150 k-points, spin-polarised): from 86 s (bands at 1 k-point) to 3.5 min (bands at 320 k-points) on 16 vCPUs (AMD EPYC), summing to 16 min.", "BoltzTraP2, band interpolation and Boltzmann transport (20 atoms, 16 bands, 527 irreducible k-points): 10 s on 4 vCPUs (AMD EPYC).", "Together these used 4.2 vCPU-hours."]}}